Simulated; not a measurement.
{"formula": "Sc3Hf4NbN8", "space_group": "R-3m", "property": "Bader charges", "method": {"name": "r²SCAN, with Bader's analysis of the density", "program": "our DFT code", "known_error": "In our tests on over 100 crystals, our DFT code's and VASP's mean charges of an element differed by 0.01 e in the median, and by about 0.3 e at most, in perchlorates, where our DFT code's match a calculation with all the electrons."}, "notes": ["Sites are numbered by element in the order of the structure's list, and are given only where an element's atoms differ by 0.05 e or more.", "A Bader charge is not an oxidation state: in a salt it's usually smaller, and in an alloy it also counts how the atoms share the space.", "Our own script averages the atoms' charges, and gives any maximum of the density on a bond between two like atoms of a non-metal or metalloid to those atoms.", "Electrons between the atoms, as in an electride, count as an atom's unless the density has a maximum there.", "The values leave out spin–orbit coupling."], "values": {"mean_charges_e": {"Sc": 1.77, "Hf": 2.16, "Nb": 1.66, "N": -1.95}, "charges_of_unlike_sites_e": {"Hf1": 2.2, "Hf2": 2.14}, "mean_basin_volumes_Å3": {"Sc": 8.8, "Hf": 10.7, "Nb": 12.6, "N": 12.5}}, "structure": {"cell": {"a": 6.37, "c": 15.537}, "sites": [["Sc", "9d", 0.5, 0, 0.5], ["Hf", "3a", 0, 0, 0], ["Hf", "9e", 0.5, 0, 0], ["Nb", "3b", 0, 0, 0.5], ["N", "6c", 0, 0, 0.2517], ["N", "18h", 0.165, 0.835, 0.0816]], "relaxed_in": "r²SCAN", "starting_structure": "a calculated one from the Alexandria database"}, "ground_state": {"method": "r²SCAN", "program": "our DFT code", "energy_above_hull_meV_per_atom": 34, "magnetic_order": "none"}, "run_times": {"this_property": ["Our DFT code, r²SCAN single point with Bader charges (16 atoms, 11×11×11 k-mesh): 20 s on 16 vCPUs (AMD EPYC)."]}}